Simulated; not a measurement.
{"formula": "YRuB2", "space_group": "Pnma", "property": "orbital make-up of the electronic states", "method": {"name": "r²SCAN, with Löwdin's projections of the states", "program": "our DFT code", "known_error": "In our tests on 61 crystals, our DFT code and VASP agreed within 0.05 eV on a centre and 1 point on a share nine times in ten, but another choice of orbitals often changes a share by 10 to 60% of itself, and typically moves a centre by 0.1 eV, or by 0.3 for an early metal's d and 0.7 for a metal's p."}, "notes": ["Our DFT code projects the states on free atoms' orbitals, made orthogonal by Löwdin's method, and our own script averages over energy, so counts and shares are approximate.", "A shell's centre is the mean energy of the middle 80% of its filled states, over all its element's atoms, and its marks are the means around their 10% and 90% points. Its count includes its share of the bonds, so a formally empty shell has one too.", "Energies are from the Fermi level, and states are counted down to −12 eV, or −17 for Y 4d and B 2p. A shell may have gaps between its marks, so its centre is a mean and needn't be a level. Weight in a distant band can pull a mark far out, and the centre too.", "Densities of states are of both spins, and are converged to about 5%, except beside narrow peaks and in dips. Those at the Fermi level are averaged over about 0.1 eV, so beside a steep edge they take in its tail.", "The rest of the states lies in shells that aren't named, such as most elements' outer s, or in no orbital, as between the atoms. Most metals' empty p shells aren't projected on, so their neighbours' counts and shares take in part of that weight.", "The d shell of Y is wide enough to take in part of the neighbours' states, so its weight in the filled states and at the Fermi level can be too high."], "values": {"filled_shells": {"Y 4d": {"electrons_per_atom": 2.0, "centre_eV": -2.76, "lower_mark_eV": -7.6, "upper_mark_eV": -0.5}, "Ru 4d": {"electrons_per_atom": 7.1, "centre_eV": -2.76, "lower_mark_eV": -5.6, "upper_mark_eV": -0.8}, "B 2p": {"electrons_per_atom": 2.5, "centre_eV": -3.89, "lower_mark_eV": -8.1, "upper_mark_eV": -0.9}}, "states_at_the_fermi_level_per_eV_per_atom": 0.63, "mean_states_per_eV_per_atom_in_ranges_from_the_fermi_level": {"−1.5 to 0 eV": 0.52, "−0.3 to 0 eV": 0.69, "0 to 0.3 eV": 0.5, "0 to 1.5 eV": 0.25}, "shares_at_the_fermi_level_percent": {"Ru 4d": 51, "B 2p": 25, "Y 4d": 17, "the rest": 6}, "states_at_the_fermi_level_per_eV_per_atom_of_its_element": {"Y 4d": 0.43, "Ru 4d": 1.3, "B 2p": 0.32}}, "structure": {"cell": {"a": 5.9, "b": 5.308, "c": 6.353}, "sites": [["Y", "4c", 0.0106, 0.25, 0.1635], ["Ru", "4c", 0.1814, 0.25, 0.682], ["B", "8d", 0.1304, 0.5847, 0.4608]], "relaxed_in": "r²SCAN", "starting_structure": "a calculated one from the Materials Project"}, "ground_state": {"method": "r²SCAN", "program": "our DFT code", "energy_above_hull_meV_per_atom": 2, "magnetic_order": "none"}, "notes_on_the_results": {"notes": ["Within 1.5 eV of the Fermi level the density of states, per eV and atom and averaged over about 0.1 eV, is highest (0.77) at −0.90 eV. Within 1.5 eV of the Fermi level it is lowest (0.042) at +0.75 eV."]}, "run_times": {"this_property": ["Our DFT code, r²SCAN single point with density of states (16 atoms, 252 k-points, 1,573-point k-mesh for the density of states): 20 s on 16 vCPUs (AMD EPYC)."]}}